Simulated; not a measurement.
{"formula": "Sr3YbMn2O8", "space_group": "Amm2", "property": "Bader charges", "method": {"name": "r²SCAN+U (U = 1.7 eV on Mn), with Bader's analysis of the density", "program": "our DFT code", "known_error": "In our tests on over 100 crystals, our DFT code's and VASP's mean charges of an element differed by 0.01 e in the median, and by about 0.3 e at most, in perchlorates, where our DFT code's match a calculation with all the electrons."}, "notes": ["Sites are numbered by element in the order of the structure's list, and are given only where an element's atoms differ by 0.05 e or more.", "A Bader charge is not an oxidation state: in a salt it's usually smaller, and in an alloy it also counts how the atoms share the space.", "Our own script averages the atoms' charges, and gives any maximum of the density on a bond between two like atoms of a non-metal or metalloid to those atoms.", "Electrons between the atoms, as in an electride, count as an atom's unless the density has a maximum there.", "The values leave out spin–orbit coupling.", "The remaining notes are on the crystal's structure and ground state.", "r²SCAN binds trivalent Yb too weakly, by about 0.6 eV for each Yb atom beyond its usual error, and divalent YbCl₂ by 0.4, in our tests against measurement. It also puts Yb's filled 4f levels too high, which narrows the gap of a compound of divalent Yb or closes it.", "r²SCAN+U can choose the wrong magnetic order, or give one to a crystal that really has none."], "caution": "The crystal's structure or ground state is in some doubt; see the notes after the results.", "structure": {"cell": {"a": 5.41, "b": 5.403, "c": 12.16}, "sites": [["Sr", "2a", 0, 0, 0], ["Sr", "2a", 0, 0, 0.289], ["Sr", "2b", 0.5, 0, 0.4973], ["Yb", "2b", 0.5, 0, 0.7779], ["Mn", "2a", 0, 0, 0.6442], ["Mn", "2b", 0.5, 0, 0.1428], ["O", "2a", 0, 0, 0.4877], ["O", "2a", 0, 0, 0.8032], ["O", "2b", 0.5, 0, 0.3004], ["O", "2b", 0.5, 0, 0.9719], ["O", "8f", 0.258, 0.244, 0.6487]], "relaxed_in": "r²SCAN+U (U = 1.7 eV on Mn)", "starting_structure": "a guess, made by putting other elements into another crystal's structure, and relaxing or resizing it with learned potentials"}, "values": {"mean_charges_e": {"Sr": 1.59, "Yb": 2.0, "Mn": 1.92, "O": -1.32}, "charges_of_unlike_sites_e": {"O1": -1.36, "O2": -1.37, "O3": -1.33, "O4": -1.41, "O5": -1.28}, "mean_basin_volumes_Å3": {"Sr": 15.6, "Yb": 13.8, "Mn": 6.7, "O": 12.9}}, "ground_state": {"method": "r²SCAN+U", "program": "our DFT code", "energy_above_hull_meV_per_atom": 33, "magnetic_order": "ferrimagnetic", "kind_of_order_is_decided_in_this_method": false}, "notes_on_the_results": {"notes": ["The remaining notes are on the crystal's structure and ground state.", "The magnetic order is undecided, since the states that were compared may fill their orbitals differently.", "The crystal comes out as a metal with its U, which suits insulators: a U favours moments, and an order of charges or orbitals that would open a gap can be missed."]}, "run_times": {"this_property": ["Our DFT code, r²SCAN+U single point with Bader charges (14 atoms, 504 k-points, spin-polarised): 12 min on 16 vCPUs (Intel Xeon)."]}}